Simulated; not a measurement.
{"formula": "FeBr3", "space_group": "P1", "property": "effective masses", "method": {"name": "r²SCAN+U+rVV10 without spin–orbit coupling or phonons, as the bare bands' conductivity masses, averaged over each edge's carriers at 300 K", "program": "The DFT code and BoltzTraP2 26.3.1"}, "notes": ["A carrier's mass is the harmonic mean over directions.", "The distance to the next band is the least at one k-point, among the states within 0.1 eV of the edge.", "The moments are held in their order, which a real crystal may have lost at 300 K. Another order, even of nearly the same energy, can halve or double a heavy mass.", "Values are capped at 50 mₑ. A heavier mass is only rough, and the interpolation's noise can make it far too light.", "These masses can depend strongly on the U, and with the same U two codes differed by a quarter in one of our tests. Real carriers in such a crystal may hop as small polarons, which are left out.", "The remaining notes are on the crystal's structure and ground state.", "In our tests on five chlorides and bromides, the gap in r²SCAN with a U was up to 1.5 eV too narrow.", "r²SCAN+U+rVV10 can choose the wrong magnetic order, or give one to a crystal that really has none."], "caution": "Some of these results are doubtful; see the notes after them.", "values": {"electron_mass_mₑ": 8.3, "electron_masses_by_direction_mₑ": {"along a": 3.0, "at 4° from the normal to the ac plane": "over 50", "at 10° from the normal to the ab plane": "over 50"}, "electron_density_of_states_mass_mₑ": 8.8, "effective_density_of_conduction_states_at_300_K_per_cm3": 6.5e+20, "distance_to_the_next_conduction_band_of_its_spin_eV": 0.03, "hole_mass_mₑ": 2.6, "hole_masses_by_direction_mₑ": {"along a": 0.93, "at 23° from [110]": 14, "at 18° from the normal to the ab plane": "over 50"}, "hole_density_of_states_mass_mₑ": 5.8, "effective_density_of_valence_states_at_300_K_per_cm3": 3.5e+20, "distance_to_the_next_valence_band_of_its_spin_eV": 0.03}, "structure": {"cell": {"a": 3.851, "b": 7.409, "c": 9.741, "alpha": 100.53, "beta": 101.71, "gamma": 104.62}, "sites": [["Fe", "1a", 0, 0, 0], ["Fe", "1a", 0.4744, 0.4041, 0.5431], ["Br", "1a", 0.2642, 0.0814, 0.4364], ["Br", "1a", 0.482, 0.5922, 0.3811], ["Br", "1a", 0.6506, 0.1977, 0.1061], ["Br", "1a", 1.0969, 0.4828, 0.7072], ["Br", "1a", 0.8912, 0.7111, 0.0615], ["Br", "1a", 0.8601, 0.9685, 0.7559]], "relaxed_in": "r²SCAN+U+rVV10 (U = 2.5 eV on Fe)", "starting_structure": "a guess, made by putting other elements into another crystal's structure, and relaxing or resizing it with learned potentials"}, "ground_state": {"method": "r²SCAN+U+rVV10", "program": "dft", "energy_above_hull_meV_per_atom": 85, "magnetic_order": "antiferromagnetic"}, "notes_on_the_results": {"notes": ["Electrons: 2.97 mₑ along a, 82 at 4° from the normal to the ac plane and 93 at 10° from the normal to the ab plane, with a harmonic mean of 8.34. Their density-of-states mass, with all bands and valleys, is 8.78 mₑ. At the edge's own wavevector, the next band of its spin lies 0.08 eV higher. Among the states within 0.1 eV of the edge, that vertical distance falls to about 0.03 eV.", "Holes: 0.93 mₑ along a, 13.7 at 23° from [110] and 52 at 18° from the normal to the ab plane, with a harmonic mean of 2.56. Their density-of-states mass, with all bands and valleys, is 5.79 mₑ. At the edge's own wavevector, the next band of its spin lies 0.15 eV lower. Among the states within 0.1 eV of the edge, that vertical distance falls to about 0.03 eV.", "HSE06 puts a band edge in another valley, so the masses may differ from these.", "The magnetic cell is twice as large as the crystal's primitive cell. That folds the bands, so the next band can be the same one, brought from another wavevector.", "The remaining notes are on the crystal's structure and ground state.", "The crystal's relaxation moved far from the starting structure.", "The crystal's structure is within 0.1 Å of space group Cm.", "The crystal lies 85 meV per atom above another structure of this formula, one from the Materials Project in space group R-3."], "on_the_method": {"known_error": "We have no test on magnets or on bands as narrow as its electrons', whose masses depend strongly on the functional and the U, and whose real carriers often hop as small polarons."}}, "run_times": {"this_property": ["r²SCAN+U+rVV10 single point with band energies, 6 runs (16 atoms, 80 k-points, spin-polarised): from 34 s (bands at 1 k-point) to 4.0 min (bands at 320 k-points) on 16 vCPUs, summing to 11 min.", "BoltzTraP2, band interpolation and Boltzmann transport (16 atoms, 38 bands, 572 irreducible k-points): 14 s on 4 vCPUs (AMD EPYC).", "Together these used 3.0 vCPU-hours."]}}